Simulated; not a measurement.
{"formula": "Ag2AuIn", "space_group": "I4/mmm", "property": "orbital make-up of the electronic states", "method": {"name": "r²SCAN, with Löwdin's projections of the states", "program": "our DFT code", "known_error": "In our tests on 61 crystals, our DFT code and VASP agreed within 0.05 eV on a centre and 1 point on a share nine times in ten, but another choice of orbitals often changes a share by 10 to 60% of itself, and typically moves a centre by 0.1 eV, or by 0.3 for an early metal's d and 0.7 for a metal's p."}, "notes": ["Our DFT code projects the states on free atoms' orbitals, made orthogonal by Löwdin's method, and our own script averages over energy, so counts and shares are approximate.", "A shell's centre is the mean energy of the middle 80% of its filled states, over all its element's atoms, and its marks are the means around their 10% and 90% points. Its count includes its share of the bonds, so a formally empty shell has one too.", "Energies are from the Fermi level, and states are counted down to −12 eV, or −17 for In 5s and In 5p. A shell may have gaps between its marks, so its centre is a mean and needn't be a level. Weight in a distant band can pull a mark far out, and the centre too.", "Densities of states are of both spins, and are converged to about 5%, except beside narrow peaks and in dips. Those at the Fermi level are averaged over about 0.1 eV, so beside a steep edge they take in its tail.", "The rest of the states lies in shells that aren't named, such as most elements' outer s, or in no orbital, as between the atoms. Most metals' empty p shells aren't projected on, so their neighbours' counts and shares take in part of that weight.", "These states are calculated without spin–orbit coupling, which would split Au 5d and In 5p."], "structure": {"cell": {"a": 4.088, "c": 8.792}, "sites": [["Ag", "4d", 0, 0.5, 0.25], ["Au", "2a", 0, 0, 0], ["In", "2b", 0, 0, 0.5]], "relaxed_in": "r²SCAN", "starting_structure": "a calculated one from the Alexandria database"}, "values": {"filled_shells": {"Ag 4d": {"electrons_per_atom": 9.8, "centre_eV": -5.01, "lower_mark_eV": -6.2, "upper_mark_eV": -3.7}, "Au 5d": {"electrons_per_atom": 9.7, "centre_eV": -4.81, "lower_mark_eV": -6.2, "upper_mark_eV": -3.4}, "In 5s": {"electrons_per_atom": 1.4, "centre_eV": -5.97, "lower_mark_eV": -8.7, "upper_mark_eV": -1.1}, "In 5p": {"electrons_per_atom": 2.5, "centre_eV": -3.69, "lower_mark_eV": -6.9, "upper_mark_eV": -0.6}}, "states_at_the_fermi_level_per_eV_per_atom": 0.27, "mean_states_per_eV_per_atom_in_ranges_from_the_fermi_level": {"−1.5 to 0 eV": 0.29, "−0.3 to 0 eV": 0.29, "0 to 0.3 eV": 0.25, "0 to 1.5 eV": 0.27}, "shares_at_the_fermi_level_percent": {"In 5p": 39, "In 5s": 10, "Ag 4d": 8, "Au 5d": 6, "the rest": 37}, "states_at_the_fermi_level_per_eV_per_atom_of_its_element": {"Ag 4d": 0.044, "Au 5d": 0.059, "In 5s": 0.11, "In 5p": 0.42}}, "ground_state": {"method": "r²SCAN", "program": "our DFT code", "energy_above_hull_meV_per_atom": 27, "magnetic_order": "none"}, "notes_on_the_results": {"notes": ["Within 1.5 eV of the Fermi level the density of states, per eV and atom and averaged over about 0.1 eV, is highest (0.30) at the upper end of that range. Within 1.5 eV of the Fermi level it is lowest (0.23) at +0.55 eV.", "The remaining notes are on the crystal's structure and ground state.", "The crystal's relaxation began in space group Immm with 4 atoms in the primitive cell, and ended within 0.03 Å of the higher symmetry of space group I4/mmm."]}, "run_times": {"this_property": ["Our DFT code, r²SCAN single point with density of states (4 atoms, 10×10×10 k-mesh, 18×18×18 k-mesh for the density of states): 15 s on 16 vCPUs (AMD EPYC)."]}}